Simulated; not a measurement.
{"film": "amorphous In–Zn oxide (In:Zn = 1:3)", "defect": "one H in an oxygen vacancy", "series": "Single H atoms in oxygen vacancies in amorphous In–Zn oxide (In:Zn = 1:3), from site to site", "method": "Plane-wave PAW DFT in our DFT code, at the one k-point (¼, ¼, ¼) and at the film's own fixed lattice. r²SCAN found the structures, with the middle of a smooth cutoff at 330 eV in the searches and then at 540 eV. HSE06, DD-PBE0 and HISS are single points at those structures, at 510 eV. DD-PBE0 has 1/ε∞ = 0.252 of exact exchange, by the film's calculated ε∞, and HISS is a double range-separated hybrid. An even number of electrons was relaxed without spin, and then tested for a lower magnetic state in r²SCAN, but in the hybrids only at saddles with a narrow gap. \"HSE06, relaxed\" is no single point, but has each structure converged again in HSE06. At each charge DFT relaxed starting structures about the site, and for a full shell that stayed there a learned potential proposed more. The lowest form at the site was taken, which needn't be the lowest in the cell. Where hops were searched, it then settled, step by step, into any lower minimum that it reaches with its electrons kept, either over less than 0.2 eV or, if that minimum is no hop away, by a way no higher than its lowest hop. Values are for the settled form unless they say otherwise. Only forms with the H on metal were searched, and a hydroxyl beside trapped electrons may lie lower. Further electrons count as the defect's if a metal within 4.2 Å of the H has a good share of them, so their trap may be a new bond beside it. Some starts at −1 moved metals or an O by 1 to 3 Å to make room for one, and how fast such a form arises is unknown. The learned potential followed up only the first round of those starts, and only where that gave a new or lower form. A formation energy has the Fermi level at the conduction edge, counts O from ½O₂ and H from ½H₂ at rest, and has Kumagai and Oba's correction for a charge's images. A level (q/q′) is the Fermi level at which those charges tie. Levels are counted from the same method's conduction edge in the perfect cell, with its atoms at rest, so a negative one is in the gap and a positive one in the band. That edge is at Γ, from a 2×2×2 mesh. Electrons that spread over more than a quarter of the atoms are the band's, and give no value. Atoms' shares and charges, lengths and harmonic wavenumbers are r²SCAN's. A free energy adds the ideal gas and three modes for each atom that comes or goes, and no other change in the film's vibrations or edges. To see whether the glass itself had relaxed, each full shell's form was undone, with any missing O put back in the best of up to 25 holes. A form one hop away wasn't, and may include such a gain. It's the end of one of the lowest few hops, and others may end lower. In, Ga and Zn count as bonded to O within 2.65, 2.35 and 2.5 Å, and to H within 2.45, 2.2 and 2.25. A bond to O is broken or made if it passes that by 0.15 Å on both sides. Coordinates are in Å from the O, the vacant site, the H or the middle of two H.", "film's_making": "The film is modelled by 7 cubic, periodic and stoichiometric cells of 153 atoms, with no surface and no hydrogen of their own. A learned potential cooled each from a melt, at 30 K/ps from 1,900 to 700 K, at no pressure. Most compositions were cooled more slowly, but those like this one then tend to crystallise. 3 more of this film's cells were dropped for beginning to crystallise. r²SCAN relaxed the cells to zero pressure, though a cube keeps a shear stress of about 1 GPa, and aged them: it put a vacancy (neutral, and +2) or a proton at each O, or a hydride beside each metal atom, relaxed, undid that and relaxed again, and kept any form that was over 0.04 eV lower with no O–O or metal–metal bond. A wider search can still find lower ones. A sputtered or ALD film isn't made so, and its structure may differ.", "known_errors": "At 34 sites r²SCAN's search was repeated with twice the effort and another seed. Of their 60 forms, 49 kept their energy within 0.05 eV. Seven came out lower, by up to 0.4 eV (about 30% of r²SCAN's gap), and four higher, by up to 0.75. Forms in five compositions were relaxed again in cells eight times as large, in r²SCAN at the lower cutoff and with no new search. Some bare vacancies then gave their electrons to the band, and fell by 0.4 to 1.5 eV (30% of r²SCAN's gap or more), so the small cell can hold forms that a film wouldn't. They were all three neutral ones whose filled level lay within 0.3 eV of the conduction edge, three of 13 from there to 0.7, and seven of nine at +1 within 0.6, but none of 13 deeper forms. With electrons kept at the defect, 39 levels moved by 0.05 eV (root mean square; 4% of that gap), and 81 formation energies by 0.06, but 20 others, in which more than five atoms move over 0.5 Å, by 0.18 (15%). At the same structures, 16 r²SCAN levels differed in VASP by 0.04 eV, and 40 formation energies by 0.07 (root mean squares; 3 and 5% of the gap). From each method's conduction edge, 29 levels lay on average 0.57 eV higher in r²SCAN than in the RPA with G₀W₀'s edge, and 0.40 higher in HSE06 (19 and 14% of G₀W₀'s gap). DD-PBE0's and HISS's differed from the RPA's by 2 and 5% of it (root mean squares), though their gaps are 17% wider. Those tests were made before starts that rearrange the film were added at −1. With about twice the starts, that form's energy then stayed within 0.05 eV at 11 of 16 sites, fell at two, by up to 0.7 eV (about half of r²SCAN's gap), and rose at three, by up to 0.5. In cells eight times as large, 20 forms with two electrons trapped beside one H were relaxed again too. Five of the nine whose filled level lay over r²SCAN's conduction edge or within 0.3 eV of it gave them to the band, but none of 11 deeper ones. With their electrons kept, their levels moved by 0.05 eV (root mean square; 3% of r²SCAN's gap). ", "lab_check": "We found no measured thermodynamic level or formation energy of this defect in an amorphous film, so those and their trends with composition are unchecked. In crystalline ZnO, r²SCAN makes H on an O site a shallow donor, as is observed. Five of hydrogen's harmonic wavenumbers in crystalline ZnO and In₂O₃ were 5.3% from measured ones in r²SCAN (root mean square, with the stretches' anharmonicity taken out), which just misses our bar of 5%. This defect's two were 8% low and 5% high. HSE06's gap of amorphous InGaZnO₄ is 21% under measured ones, and DD-PBE0's and HISS's are 8 to 9% over.", "cell": {"atoms": "In18 Zn54 O81", "side_Å": 12.27, "film's_density_g/cm³": 6.03}, "site": "cell 2, site 141 (InZn3), an O that was chosen at random, apart from its cell's others", "that_O_in_the_perfect_film": {"its_metals_(and_how_many_O_each_has)": "Zn at 1.95 Å (4 O), Zn at 1.98 Å (4 O), Zn at 2.01 Å (4 O), In at 2.22 Å (6 O)", "Bader_charge_e": -1.27, "electron's_potential_energy_over_the_mean_at_O_eV": -0.54, "atoms_within_3.5_Å_xyz": "O 0.00 0.00 0.00; Zn 0.16 1.84 0.64; Zn -1.97 -0.02 -0.09; Zn 0.53 -1.52 1.21; In 1.39 0.05 -1.73; O 2.88 -0.45 -0.34; O -2.30 -0.11 1.91; Zn 2.72 0.32 1.42; O 0.27 -1.61 -2.71; O 2.01 2.14 1.38; O -2.70 1.47 -1.10; O 1.81 -0.97 2.59; O 0.23 1.44 -2.99; O 1.21 -3.12 0.27; O -0.14 3.36 -0.53; O -3.05 -1.40 -0.97"}, "cell's_gap_eV": {"r²SCAN": 0.87, "HSE06": 1.97, "DD-PBE0": 2.68, "HISS": 2.86, "HSE06, relaxed": 2.02}, "calculated_static_permittivity_in_the_correction": 13.3, "charges": [{"charge": "+1", "starting_structures": "28", "hydrogen_is": "H on metal", "hydrogen": [{"nearest_O_Å": 2.841, "its_metals": "Zn at 1.69 Å (3 O), Zn at 1.79 Å (3 O)", "Bader_charge_e": -0.46}], "from_the_chosen_site_Å": 0.4, "film's_change": {"furthest_move": "O by 0.56 Å", "move_over_0.5_Å": "1 O", "bonds_made": "1 Zn–O"}, "atoms_within_3.5_Å_xyz": "H 0.00 0.00 0.00; Zn 0.32 1.54 0.61; Zn -1.78 -0.24 -0.05; In 1.66 -0.22 -1.81; Zn 1.14 -2.14 1.27; O 2.66 -0.99 -0.13; O -2.07 -0.40 1.91; O -2.45 1.21 -1.11; O 0.10 3.06 -0.56; O 2.17 1.81 1.34; O 0.47 -1.86 -2.58; O 0.50 1.15 -3.00; Zn 2.90 0.04 1.54; O -0.53 2.52 2.10; O -2.83 -1.65 -0.93", "H's_wavenumbers_cm⁻¹": [1256, 1014, 579], "formation_energy_eV": {"r²SCAN": 3.47, "HSE06": 3.53, "DD-PBE0": 3.86, "HISS": 4.22, "HSE06, relaxed": 3.54}, "of_which_the_images'_correction_in_r²SCAN_eV": 0.12, "to_add_for_a_free_energy_eV": {"for its O, against 0.2 bar of O₂": {"100 °C": -0.39}, "for its H, against 0.05 bar of H₂": {"100 °C": 0.29, "250 °C": 0.41}, "note": "Those two gases can't be in equilibrium together. In H₂, water sets a far lower potential for O, which wasn't calculated."}}, {"charge": "0", "starting_structures": "5, of which 4 gave electrons to the conduction band and 1 trapped their charge elsewhere in the film", "no_form": "r²SCAN found none here, and the hybrids weren't tried."}, {"charge": "−1", "starting_structures": "79, of which 52 gave electrons to the conduction band and 7 went to another place or bonding", "hydrogen_is": "H on metal", "hydrogen": [{"nearest_O_Å": 2.667, "its_metals": "Zn at 1.64 Å (3 O), Zn at 1.65 Å (3 O)", "Bader_charge_e": -0.45}], "trapped_electrons": {"of_the_highest_filled_level": "Zn with 3 O has 17% (and gains 0.47 e), In with 5 O has 16% (and gains 0.60 e)", "closest_of_those_metals": "Zn–In at 2.68 Å, against 3.21 in the perfect film"}, "from_the_chosen_site_Å": 1.38, "film's_change": {"furthest_move": "O by 0.69 Å", "move_over_0.5_Å": "1 O", "bonds_broken": "1 Zn–O", "bonds_made": "1 Zn–O"}, "atoms_within_3.5_Å_xyz": "H 0.00 0.00 0.00; Zn 1.08 -0.44 1.14; Zn -1.26 1.06 -0.11; O -2.41 -0.23 -1.12; O -1.69 1.07 1.86; O 1.96 -1.92 0.17; Zn 1.24 -1.85 -1.62; O -0.73 -2.35 -1.27; O 0.02 -1.71 2.24; O 0.94 -0.40 -2.82; In 2.13 1.46 -1.71; Zn 0.01 -3.00 0.77; In -1.23 -0.65 -2.80; Zn 1.09 2.96 0.26; Zn -2.46 -2.02 -0.09; Zn -1.71 -0.82 2.81; O 2.43 0.24 2.37; O -1.93 2.60 -1.10", "H's_wavenumbers_cm⁻¹": [1719, 893, 570], "trapped_electrons'_Kohn–Sham_level_eV": {"r²SCAN": 0.3, "HSE06": -0.2, "DD-PBE0": -0.86, "HISS": -0.66, "HSE06, relaxed": -0.36}, "formation_energy_eV": {"r²SCAN": 5.52, "HSE06": 5.18, "DD-PBE0": 4.89, "HISS": 5.2, "HSE06, relaxed": 5.13}, "of_which_the_images'_correction_in_r²SCAN_eV": 0.08, "to_add_for_a_free_energy_eV": {"for its O, against 0.2 bar of O₂": {"100 °C": -0.39}, "for its H, against 0.05 bar of H₂": {"100 °C": 0.31}, "note": "Those two gases can't be in equilibrium together. In H₂, water sets a far lower potential for O, which wasn't calculated."}}], "level_(+1/−1)_from_the_conduction_edge_eV": {"r²SCAN": 1.02, "HSE06": 0.82, "DD-PBE0": 0.52, "HISS": 0.49, "HSE06, relaxed": 0.8}, "stable_charge_at_the_conduction_edge,_before_any_hop": {"r²SCAN": "+1", "HSE06": "+1", "DD-PBE0": "+1", "HISS": "+1", "HSE06, relaxed": "+1"}, "those_methods_agree_on_it": true, "formation_energy_of_this_site's_vacancy_with_no_H,_before_any_settling_elsewhere,_by_charge_eV": {"+2": {"r²SCAN": 4.63, "HSE06": 4.95, "DD-PBE0": 5.6, "HISS": 6.16}, "0": {"r²SCAN": 4.17, "HSE06": 4.01, "DD-PBE0": 4.03, "HISS": 4.46, "HSE06, relaxed": 4.01}}, "energy_of_filling_it_from_H₂,_for_each_H,_with_electrons_at_the_conduction_edge_eV": {"from charge 0 to +1": {"r²SCAN": -0.7, "HSE06": -0.47, "DD-PBE0": -0.17, "HISS": -0.24, "HSE06, relaxed": -0.47}, "from charge +2 to +1": {"r²SCAN": -1.16, "HSE06": -1.42, "DD-PBE0": -1.74, "HISS": -1.94}}, "notes": ["At charge −1, in r²SCAN and HSE06, the highest filled level lies over the conduction edge or within 0.3 eV of it, so in a larger cell the band may take its electrons."], "note_on_the_runs": "A run of rough relaxations has up to four, with the time of all and the steps of the longest.", "run_times": ["rough r²SCAN relaxations of a search, in our DFT code, 15 runs (153 atoms): 42 to 288 s each on 8 vCPUs (AMD EPYC).", "relaxations with a learned potential, and not DFT, 2 runs (153 atoms): 5 s each on one shared H100.", "rough r²SCAN relaxations of a search, in our DFT code, 29 runs (153 atoms): 92 to 2,179 s each on 4 vCPUs (AMD EPYC, Intel Xeon).", "r²SCAN relaxation and single point, in our DFT code, 3 runs (153 atoms): 159 to 363 s each on 8 vCPUs (AMD EPYC, Intel Xeon).", "single points in HSE06, DD-PBE0, HISS, with the search for lower states, in our DFT code, 2 runs (153 atoms): 33 to 72 s each on one H200.", "HSE06 relaxation and single point, in our DFT code, 2 runs (153 atoms): 18 to 19 s each on one H200.", "r²SCAN force constants by finite differences, in our DFT code, 3 runs (153 atoms): 152 to 201 s each on 8 vCPUs (AMD EPYC).", "single points in HSE06, DD-PBE0, HISS, with the search for lower states, in our DFT code (153 atoms): 38 s on one H100.", "HSE06 relaxation and single point, in our DFT code (153 atoms): 21 s on one H100.", "the molecule O₂ in each method, in our DFT code (2 atoms): 72 s on one H200.", "the molecule H₂ in each method, in our DFT code (2 atoms): 55 s on one H200.", "r²SCAN relaxation and single point, in our DFT code (153 atoms): 11 s on one H200.", "single points in r²SCAN, HSE06, DD-PBE0, HISS, with the search for lower states, in our DFT code (153 atoms): 89 s on one H200.", "single points in HSE06, with the search for lower states, in our DFT code (153 atoms): 28 s on one H200."]}